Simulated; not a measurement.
{"formula": "KTl2ReF8", "space_group": "P2/m", "property": "orbital make-up of the electronic states", "method": {"name": "r²SCAN, with Löwdin's projections of the states", "program": "our DFT code", "known_error": "In our tests on 61 crystals, our DFT code and VASP agreed within 0.05 eV on a centre and 1 point on a share nine times in ten, but another choice of orbitals often changes a share by 10 to 60% of itself, and typically moves a centre by 0.1 eV, or by 0.3 for an early metal's d and 0.7 for a metal's p."}, "notes": ["Our DFT code projects the states on free atoms' orbitals, made orthogonal by Löwdin's method, and our own script averages over energy, so counts and shares are approximate.", "A shell's centre is the mean energy of the middle 80% of its filled states, over all its element's atoms, and its marks are the means around their 10% and 90% points. Its count includes its share of the bonds, so a formally empty shell has one too.", "What a shell has below the lowest energy that is counted, as in the 2s bands of N, O and F, is left out, so its count can be short.", "Energies are from the valence-band top, and states are counted down to −12 eV, or −17 for K 3p and Tl 6s. A shell may have gaps between its marks, so its centre is a mean and needn't be a level. Weight in a distant band can pull a mark far out, and the centre too.", "The shares of the highest filled and the lowest empty state are means over any states that are degenerate with them. Those within 0.3 eV can differ, since a flatter band nearby can outweigh that state.", "The rest of the states lies in shells that aren't named, such as most elements' outer s, or in no orbital, as between the atoms. Most metals' empty p shells aren't projected on, so their neighbours' counts and shares take in part of that weight.", "These states are calculated without spin–orbit coupling, which would split Re 5d and Tl 6p.", "The remaining notes are on the crystal's structure and ground state.", "The magnetic orders were compared without spin–orbit coupling, which is strong on Re, and can change which is lowest.", "r²SCAN can choose the wrong magnetic order, or give one to a crystal that really has none."], "caution": "The crystal's structure or ground state is in some doubt; see the notes after the results.", "structure": {"cell": {"a": 4.743, "b": 7.895, "c": 6.611, "beta": 94.59}, "sites": [["K", "1a", 0, 0, 0], ["Tl", "2l", 0.5, 0.2405, 0.5], ["Re", "1b", 0, 0.5, 0], ["F", "2m", 0.4209, 0, 0.2753], ["F", "2n", 0.3445, 0.5, 0.1579], ["F", "4o", 0.1175, 0.3198, 0.8332]], "relaxed_in": "r²SCAN", "starting_structure": "a calculated one from the Alexandria database"}, "values": {"filled_shells": {"K 3p": {"electrons_per_atom": 6.0, "centre_eV": -11.83, "lower_mark_eV": -11.9, "upper_mark_eV": -11.7}, "Tl 6s": {"electrons_per_atom": 1.9, "centre_eV": -2.83, "lower_mark_eV": -5.1, "upper_mark_eV": -0.7}, "Tl 6p": {"electrons_per_atom": 0.4, "centre_eV": -2.86, "lower_mark_eV": -6.3, "upper_mark_eV": -0.8}, "Re 5d": {"electrons_per_atom": 4.0, "centre_eV": -4.99, "lower_mark_eV": -7.7, "upper_mark_eV": 0.0}, "F 2p": {"electrons_per_atom": 5.6, "centre_eV": -4.53, "lower_mark_eV": -7.1, "upper_mark_eV": -2.0}}, "shares_within_0.3_eV_of_the_valence_band_top_percent": {"Re 5d": 61, "F 2p": 35, "Tl 6s": 1, "Tl 6p": 1, "the rest": 2}, "shares_within_0.3_eV_of_the_conduction_band_bottom_percent": {"Re 5d": 64, "F 2p": 32, "Tl 6s": 1, "Tl 6p": 1, "the rest": 2}, "shares_of_the_highest_filled_state_percent": {"Re 5d": 60, "F 2p": 36, "Tl 6s": 2, "the rest": 2}, "shares_of_the_lowest_empty_state_percent": {"Re 5d": 64, "F 2p": 31, "Tl 6p": 2, "Tl 6s": 1, "the rest": 2}}, "ground_state": {"method": "r²SCAN", "program": "our DFT code", "energy_above_hull_meV_per_atom": 80, "magnetic_order": "antiferromagnetic", "kind_of_order_is_decided_in_this_method": false}, "notes_on_the_results": {"notes": ["The highest energy at which K 3p holds most of the states is −11.67 eV, and the next band begins 1.90 eV above that.", "The remaining notes are on the crystal's structure and ground state.", "The magnetic order is undecided, since the lowest states are too close to rank with confidence.", "The gap depends on the order: in r²SCAN and on the same k-points, another state, with a net moment of 2.0 μB per formula unit, has a gap that is 0.15 eV narrower.", "Without a U, the gap in r²SCAN of a compound with moments on an open d shell can be several times too narrow."]}, "run_times": {"this_property": ["Our DFT code, r²SCAN single point with density of states (24 atoms, 80 k-points, 441-point k-mesh for the density of states, spin-polarised): 2.0 min on 16 vCPUs (Intel Xeon)."]}}